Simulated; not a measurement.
{"formula": "AgZnGa4", "space_group": "P2/c", "property": "orbital make-up of the electronic states", "method": {"name": "r²SCAN, with Löwdin's projections of the states", "program": "our DFT code", "known_error": "In our tests on 61 crystals, our DFT code and VASP agreed within 0.05 eV on a centre and 1 point on a share nine times in ten, but another choice of orbitals often changes a share by 10 to 60% of itself, and typically moves a centre by 0.1 eV, or by 0.3 for an early metal's d and 0.7 for a metal's p."}, "notes": ["Our DFT code projects the states on free atoms' orbitals, made orthogonal by Löwdin's method, and our own script averages over energy, so counts and shares are approximate.", "A shell's centre is the mean energy of the middle 80% of its filled states, over all its element's atoms, and its marks are the means around their 10% and 90% points. Its count includes its share of the bonds, so a formally empty shell has one too.", "In our tests against measurement (in arXiv:1505.05245 and arXiv:2007.11150), r²SCAN put the d states of Zn and Cd 1.6 to 3.2 eV too high.", "Energies are from the Fermi level, and states are counted down to −12 eV, or −17 for Zn 3d, Ga 4s and Ga 4p. A shell may have gaps between its marks, so its centre is a mean and needn't be a level. Weight in a distant band can pull a mark far out, and the centre too.", "Densities of states are of both spins, and are converged to about 5%, except beside narrow peaks and in dips. Those at the Fermi level are averaged over about 0.1 eV, so beside a steep edge they take in its tail.", "The rest of the states lies in shells that aren't named, such as most elements' outer s, or in no orbital, as between the atoms. Most metals' empty p shells aren't projected on, so their neighbours' counts and shares take in part of that weight."], "caution": "The crystal's structure or ground state is in some doubt; see the notes after the results.", "structure": {"cell": {"a": 9.408, "b": 4.343, "c": 5.241, "beta": 103.82}, "sites": [["Ag", "2e", 0, 0.1246, 0.25], ["Zn", "2f", 0.5, 0.3808, 0.25], ["Ga", "4g", 0.1724, 0.3757, 0.948], ["Ga", "4g", 0.3413, 0.1256, 0.5741]], "relaxed_in": "r²SCAN", "starting_structure": "a calculated one from the Alexandria database"}, "values": {"filled_shells": {"Ag 4d": {"electrons_per_atom": 9.7, "centre_eV": -5.31, "lower_mark_eV": -6.4, "upper_mark_eV": -4.0}, "Zn 3d": {"electrons_per_atom": 9.9, "centre_eV": -7.81, "lower_mark_eV": -8.2, "upper_mark_eV": -7.4}, "Ga 4s": {"electrons_per_atom": 1.2, "centre_eV": -5.96, "lower_mark_eV": -10.0, "upper_mark_eV": -1.5}, "Ga 4p": {"electrons_per_atom": 2.2, "centre_eV": -4.03, "lower_mark_eV": -8.8, "upper_mark_eV": -0.7}}, "states_at_the_fermi_level_per_eV_per_atom": 0.32, "mean_states_per_eV_per_atom_in_ranges_from_the_fermi_level": {"−1.5 to 0 eV": 0.32, "−0.3 to 0 eV": 0.31, "0 to 0.3 eV": 0.32, "0 to 1.5 eV": 0.31}, "shares_at_the_fermi_level_percent": {"Ga 4p": 63, "Ga 4s": 20, "Ag 4d": 4, "Zn 3d": 1, "the rest": 13}, "states_at_the_fermi_level_per_eV_per_atom_of_its_element": {"Ag 4d": 0.068, "Zn 3d": 0.011, "Ga 4s": 0.096, "Ga 4p": 0.3}}, "ground_state": {"method": "r²SCAN", "program": "our DFT code", "energy_above_hull_meV_per_atom": 114, "magnetic_order": "none"}, "notes_on_the_results": {"notes": ["Within 1.5 eV of the Fermi level the density of states, per eV and atom and averaged over about 0.1 eV, is highest (0.36) at −1.35 eV. Within 1.5 eV of the Fermi level it is lowest (0.29) at +1.30 eV.", "The remaining notes are on the crystal's structure and ground state.", "The crystal's relaxation moved far from the starting structure."]}, "run_times": {"this_property": ["Our DFT code, r²SCAN single point with density of states (12 atoms, 224 k-points, 1,560-point k-mesh for the density of states): 38 s on 16 vCPUs (AMD EPYC)."]}}